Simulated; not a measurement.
{"material": "amorphous HfO₂ on monolayer MoTe₂", "family": "amorphous insulators on monolayer channels", "design": {"channel": "MoTe2", "host": "Hf", "guest": null, "share": 0.3, "nitrogen": 0}, "what": "one periodic stack of amorphous HfO₂ and monolayer MoTe₂, with two interfaces", "formula": "Hf45Mo12H8O94Te24", "method": "A stack is periodic, with one perfect trigonal prismatic sheet of 12 formula units between the two faces of a film of the insulator. The film was melted and quenched alone by the learned potential PET-MAD, with every mass set to 25 u, and four hydrogens on each face, which extra anions balance (two H₂O in an oxide). Restraints kept it within 21 Å, the anions apart, and each hydrogen on an anion near its face. That potential, with D3's dispersion, laid the sheet on the film and set the stack's height. Then r²SCAN+rVV10 relaxed its atoms for up to about eight steps at Γ, and r²SCAN at one other k-point lined up the sheet and the film's middle by the potentials at their atoms. The insulator's edges are medians over 6 cells of the glass alone, which PET-MAD quenched and r²SCAN relaxed. They are from PBE0 with 1/ε∞ of exact exchange, in one snapshot of PET-MAD's zero-point and 300 K vibrations. The sheet is cut from the 2H crystal, as r²SCAN+rVV10 relaxes that. Its edges are the free sheet's in HSE06, each moved as spin–orbit coupling moves r²SCAN's. The code is our DFT code, but for the crystal, the spin–orbit shifts and the glass's ε∞, which are VASP's.", "check_against_measurements": {"summary": "This method failed its check, against 20 barriers for holes by photoemission on MoS₂ and WS₂ of one or more layers. A change of insulator was 1.31 eV off (root mean square), where 0.5 was allowed and predicting no change gives 1.28. The values were 1.0 eV off, and the worst, one each of TiO₂ and ZnO, 2.5 eV. Three changes of channel on silica were 0.95 eV off, against 0.57. Six conduction edges by internal photoemission were from 0.4 eV too low to 1.4 eV too high. These figures are from before hydrogen was tethered to the anions in the melt. The channel's gap, which the barrier for electrons subtracts, is unchecked, as are the density, the permittivity and the bonds.", "properties": {}}, "caveats": ["The barriers rest on the dipoles of the film's faces, which the potential and the assumed amount of hydrogen set, and the standard errors leave that out. The potential feels no long-range field, and nothing keeps a film unpolarised. So a stack's barriers are for the film's middle, between faces whose own can differ by 2 eV. An insulator that is grown on a sheet may meet it quite differently, and its screening of the sheet's gap isn't included.", "A stack has a gap if r²SCAN gives it over 0.3 eV at its one k-point. The others are averaged in, and the mean is unsound if they are the majority.", "By our own rule, a cell is partly crystallised if its cations' strongest Bragg peak is over half a perfect crystal's. Glassy ones have 0.15 to 0.4 of it, and some lie between.", "The hybrid's gaps of these glasses can miss those of real films by about 2 eV either way. Silica's is 9.9 eV against a measured 8.9 (Afanas'ev and Stesmans, 2000).", "The quick quench leaves defects in some films, such as molecules of water, or silicon with under four anions."], "this_stack": {"electron_barrier_ev": 1.118, "hole_barrier_ev": 3.741, "r2scan_gap_at_one_k_point_ev": 1.534}, "mean_of_all_stacks": {"electron_barrier_ev": 1.716, "hole_barrier_ev": 3.143, "percent_with_a_gap": 100.0}, "partly_crystallised": false, "strongest_bragg_peak_of_the_cations": 0.266, "closest_pair_across_without_hydrogen": {"atoms": "Te–O", "angstrom": 3.27}, "hydrogens_on_no_anion": 0, "quench_ps": 14.1, "structure_from_learned_potential": {"lattice_angstrom": [[12.271, 0.0, 0.0], [-6.135, 10.627, 0.0], [0.0, 0.0, 25.794]], "sites_fractional": [["Mo", 0.1685, 0.6715, 0.0675], ["Te", 0.8353, 0.3372, 0.9972], ["Te", 0.8325, 0.3369, 0.1354], ["Mo", 0.3342, 0.0044, 0.068], ["Te", 0.0028, 0.6735, 0.9977], ["Te", 0.0005, 0.669, 0.1373], ["Mo", 0.1685, 0.1722, 0.0682], ["Te", 0.8364, 0.8406, 0.9998], ["Te", 0.8344, 0.8376, 0.1381], ["Mo", 0.3355, 0.5044, 0.0667], ["Te", 0.0017, 0.1708, 0.9984], ["Te", 0.0029, 0.1741, 0.1383], ["Mo", 0.5016, 0.8383, 0.0677], ["Te", 0.1682, 0.5049, 0.9976], ["Te", 0.1699, 0.5046, 0.1365], ["Mo", 0.5013, 0.3389, 0.067], ["Te", 0.1675, 0.0046, 0.9987], ["Te", 0.1684, 0.0054, 0.138], ["Mo", 0.6683, 0.6713, 0.068], ["Te", 0.3335, 0.3366, 0.9971], ["Te", 0.3365, 0.3397, 0.1372], ["Mo", 0.836, 0.0065, 0.069], ["Te", 0.5025, 0.6718, 0.9976], ["Te", 0.5007, 0.6711, 0.1367], ["Mo", 0.6669, 0.1707, 0.0666], ["Te", 0.335, 0.8383, 0.9981], ["Te", 0.3345, 0.8374, 0.1376], ["Mo", 0.835, 0.5049, 0.0663], ["Te", 0.4997, 0.1706, 0.9976], ["Te", 0.5018, 0.1725, 0.1367], ["Mo", 0.0018, 0.8382, 0.0687], ["Te", 0.668, 0.5056, 0.9974], ["Te", 0.6693, 0.5038, 0.1365], ["Mo", 0.0022, 0.3382, 0.0674], ["Te", 0.6692, 0.0039, 0.9982], ["Te", 0.6672, 0.0056, 0.1374], ["O", 0.3439, 0.5331, 0.5894], ["Hf", 0.9027, 0.6573, 0.7293], ["O", 0.9346, 0.804, 0.6813], ["O", 0.5119, 0.6763, 0.4889], ["Hf", 0.5407, 0.8639, 0.7712], ["O", 0.1633, 0.9953, 0.501], ["Hf", 0.1602, 0.4262, 0.5738], ["O", 0.0144, 0.1047, 0.6557], ["O", 0.9907, 0.3913, 0.2318], ["O", 0.8833, 0.2811, 0.6982], ["O", 0.6041, 0.1993, 0.6908], ["O", 0.5291, 0.8398, 0.5838], ["O", 0.5387, 0.6081, 0.6493], ["Hf", 0.371, 0.7199, 0.4708], ["Hf", 0.9266, 0.1595, 0.4927], ["Hf", 0.4963, 0.7643, 0.6554], ["O", 0.2344, 0.2841, 0.5833], ["O", 0.2429, 0.8784, 0.6878], ["Hf", 0.2043, 0.7241, 0.7351], ["O", 0.9961, 0.0633, 0.5461], ["O", 0.9834, 0.5489, 0.3069], ["O", 0.4202, 0.1472, 0.403], ["Hf", 0.2583, 0.3566, 0.8321], ["O", 0.9729, 0.694, 0.5046], ["O", 0.9697, 0.476, 0.4893], ["O", 0.824, 0.4117, 0.624], ["O", 0.8401, 0.4729, 0.7227], ["O", 0.4824, 0.0753, 0.5039], ["O", 0.9447, 0.8044, 0.5812], ["Hf", 0.7686, 0.7976, 0.821], ["Hf", 0.5826, 0.5876, 0.7243], ["Hf", 0.3178, 0.5926, 0.3447], ["Hf", 0.3889, 0.2538, 0.7384], ["Hf", 0.7828, 0.7239, 0.6192], ["Hf", 0.0856, 0.8304, 0.6382], ["O", 0.6695, 0.7894, 0.3904], ["O", 0.994, 0.2113, 0.3179], ["O", 0.2457, 0.8959, 0.4007], ["O", 0.4179, 0.533, 0.754], ["Hf", 0.5521, 0.5406, 0.4711], ["O", 0.8042, 0.8635, 0.4864], ["Hf", 0.0974, 0.0636, 0.7981], ["O", 0.0335, 0.6548, 0.6719], ["O", 0.0602, 0.7295, 0.7709], ["O", 0.7594, 0.8712, 0.6115], ["O", 0.4402, 0.8295, 0.4064], ["O", 0.1893, 0.1402, 0.731], ["O", 0.1695, 0.7995, 0.5767], ["Hf", 0.251, 0.4754, 0.7122], ["O", 0.217, 0.4427, 0.2961], ["O", 0.5593, 0.4069, 0.7255], ["O", 0.4356, 0.0094, 0.602], ["O", 0.9782, 0.2843, 0.4219], ["Hf", 0.1151, 0.6638, 0.5214], ["O", 0.0403, 0.1051, 0.454], ["O", 0.1732, 0.1256, 0.3674], ["O", 0.6146, 0.805, 0.8261], ["Hf", 0.9863, 0.4576, 0.6705], ["O", 0.3681, 0.2931, 0.81], ["Hf", 0.429, 0.4399, 0.6053], ["O", 0.312, 0.5592, 0.4237], ["Hf", 0.8511, 0.3549, 0.5522], ["O", 0.6005, 0.7754, 0.7198], ["O", 0.6731, 0.6623, 0.5564], ["O", 0.6073, 0.071, 0.4002], ["Hf", 0.1146, 0.9383, 0.3798], ["Hf", 0.6867, 0.3914, 0.6736], ["Hf", 0.7202, 0.1326, 0.7028], ["O", 0.3554, 0.7995, 0.7802], ["Hf", 0.116, 0.6853, 0.36], ["O", 0.2239, 0.5734, 0.5163], ["O", 0.7193, 0.0646, 0.6328], ["O", 0.3574, 0.1741, 0.5421], ["O", 0.4048, 0.0961, 0.7578], ["Hf", 0.4168, 0.032, 0.68], ["O", 0.6626, 0.2134, 0.5715], ["O", 0.734, 0.6216, 0.4512], ["O", 0.1235, 0.4057, 0.6517], ["O", 0.1119, 0.496, 0.369], ["O", 0.806, 0.7359, 0.8836], ["Hf", 0.8798, 0.0703, 0.6069], ["O", 0.98, 0.8388, 0.4318], ["O", 0.5081, 0.9237, 0.6923], ["O", 0.7528, 0.3825, 0.4135], ["O", 0.1131, 0.3247, 0.5039], ["O", 0.127, 0.1867, 0.8521], ["Hf", 0.5937, 0.028, 0.5575], ["O", 0.8151, 0.0652, 0.4172], ["O", 0.1193, 0.5351, 0.7309], ["Hf", 0.2994, 0.9824, 0.5474], ["O", 0.7457, 0.6116, 0.341], ["O", 0.9328, 0.6086, 0.3965], ["O", 0.3914, 0.3424, 0.318], ["Hf", 0.5489, 0.2819, 0.546], ["O", 0.3675, 0.1636, 0.6671], ["O", 0.1825, 0.0097, 0.6105], ["O", 0.2944, 0.2878, 0.4548], ["O", 0.5077, 0.4508, 0.4044], ["O", 0.3158, 0.4912, 0.8844], ["O", 0.7485, 0.6676, 0.7687], ["Hf", 0.1948, 0.1621, 0.649], ["O", 0.3283, 0.6669, 0.6845], ["O", 0.4802, 0.6192, 0.3235], ["Hf", 0.8428, 0.5409, 0.464], ["O", 0.3283, 0.3564, 0.6754], ["Hf", 0.4216, 0.9971, 0.4293], ["Hf", 0.5513, 0.5061, 0.3157], ["O", 0.2696, 0.7132, 0.3228], ["O", 0.8347, 0.3133, 0.337], ["Hf", 0.1192, 0.4624, 0.4462], ["Hf", 0.6354, 0.9179, 0.4175], ["O", 0.1724, 0.363, 0.7706], ["Hf", 0.1961, 0.1824, 0.5112], ["O", 0.5661, 0.9011, 0.4897], ["O", 0.9294, 0.9361, 0.3565], ["Hf", 0.6618, 0.818, 0.5358], ["Hf", 0.3593, 0.2646, 0.3877], ["O", 0.6748, 0.0399, 0.7692], ["Hf", 0.8176, 0.4792, 0.342], ["O", 0.1744, 0.9643, 0.8179], ["O", 0.6467, 0.3931, 0.3025], ["Hf", 0.7817, 0.2323, 0.4091], ["O", 0.5742, 0.545, 0.2405], ["Hf", 0.811, 0.7597, 0.3887], ["O", 0.1643, 0.6572, 0.4412], ["Hf", 0.971, 0.8827, 0.5073], ["O", 0.7355, 0.5839, 0.6718], ["O", 0.7254, 0.4148, 0.5189], ["O", 0.7976, 0.2283, 0.4877], ["O", 0.7623, 0.0251, 0.5382], ["O", 0.0426, 0.5068, 0.5833], ["Hf", 0.9946, 0.1139, 0.3772], ["O", 0.5596, 0.3648, 0.614], ["O", 0.3109, 0.8419, 0.5002], ["Hf", 0.0143, 0.3791, 0.3066], ["O", 0.0696, 0.8089, 0.3295], ["O", 0.4903, 0.4201, 0.5296], ["O", 0.9164, 0.9483, 0.7966], ["O", 0.9383, 0.2493, 0.5716], ["H", 0.5529, 0.607, 0.2299], ["H", 0.2527, 0.3909, 0.2864], ["H", 0.6025, 0.3084, 0.2898], ["H", 0.9868, 0.4665, 0.2252], ["H", 0.3605, 0.5815, 0.8838], ["H", 0.7615, 0.6651, 0.9063], ["H", 0.1359, 0.8759, 0.8073], ["H", 0.3417, 0.0432, 0.7835]]}, "structure_after_r2scan": {"lattice_angstrom": [[12.271, 0.0, 0.0], [-6.135, 10.627, 0.0], [0.0, 0.0, 25.794]], "sites_fractional": [["Mo", 0.1777, 0.7225, 0.0553], ["Te", 0.8443, 0.3886, 0.9854], ["Te", 0.843, 0.3906, 0.1235], ["Mo", 0.3441, 0.057, 0.0551], ["Te", 0.0139, 0.7245, 0.9848], ["Te", 0.011, 0.7227, 0.1248], ["Mo", 0.1756, 0.2211, 0.0549], ["Te", 0.8448, 0.8935, 0.9863], ["Te", 0.8445, 0.8901, 0.1247], ["Mo", 0.344, 0.5555, 0.0551], ["Te", 0.0102, 0.2227, 0.9849], ["Te", 0.0116, 0.223, 0.1256], ["Mo", 0.5114, 0.8893, 0.0555], ["Te", 0.1771, 0.5555, 0.9855], ["Te", 0.1775, 0.5556, 0.125], ["Mo", 0.5109, 0.3885, 0.0551], ["Te", 0.1771, 0.0558, 0.9847], ["Te", 0.1769, 0.0557, 0.1249], ["Mo", 0.6774, 0.7236, 0.0549], ["Te", 0.3431, 0.3875, 0.9857], ["Te", 0.3433, 0.3879, 0.1245], ["Mo", 0.8445, 0.0589, 0.0558], ["Te", 0.5104, 0.7228, 0.9854], ["Te", 0.511, 0.7219, 0.125], ["Mo", 0.6753, 0.2221, 0.0551], ["Te", 0.3448, 0.8896, 0.9857], ["Te", 0.3443, 0.8899, 0.1248], ["Mo", 0.8462, 0.5582, 0.054], ["Te", 0.51, 0.2223, 0.9849], ["Te", 0.5101, 0.2231, 0.1253], ["Mo", 0.0116, 0.8895, 0.0549], ["Te", 0.6769, 0.5561, 0.9857], ["Te", 0.6799, 0.557, 0.1239], ["Mo", 0.0112, 0.3884, 0.0553], ["Te", 0.6771, 0.0564, 0.9856], ["Te", 0.677, 0.0571, 0.1254], ["O", 0.3436, 0.5178, 0.5909], ["Hf", 0.9183, 0.6613, 0.7347], ["O", 0.9447, 0.805, 0.6853], ["O", 0.4995, 0.6477, 0.4955], ["Hf", 0.559, 0.8702, 0.7851], ["O", 0.1618, 0.9808, 0.5001], ["Hf", 0.1606, 0.4066, 0.5756], ["O", 0.0228, 0.0898, 0.6546], ["O", 0.9666, 0.3526, 0.235], ["O", 0.8906, 0.2862, 0.7045], ["O", 0.6137, 0.2016, 0.695], ["O", 0.5343, 0.8428, 0.5884], ["O", 0.5451, 0.6212, 0.662], ["Hf", 0.362, 0.6903, 0.4748], ["Hf", 0.9123, 0.1347, 0.4963], ["Hf", 0.5327, 0.7983, 0.6649], ["O", 0.2185, 0.2642, 0.581], ["O", 0.2548, 0.8759, 0.6889], ["Hf", 0.2277, 0.7319, 0.7394], ["O", 0.9894, 0.0421, 0.5465], ["O", 0.9609, 0.5173, 0.3142], ["O", 0.3827, 0.0995, 0.4001], ["Hf", 0.2824, 0.3883, 0.8252], ["O", 0.9605, 0.6698, 0.5092], ["O", 0.952, 0.4475, 0.495], ["O", 0.8231, 0.4025, 0.6279], ["O", 0.8501, 0.4757, 0.7285], ["O", 0.469, 0.0431, 0.4998], ["O", 0.9451, 0.7905, 0.5856], ["Hf", 0.8017, 0.8188, 0.8252], ["Hf", 0.5974, 0.5934, 0.7335], ["Hf", 0.297, 0.5628, 0.3483], ["Hf", 0.3962, 0.2585, 0.7355], ["Hf", 0.792, 0.7218, 0.6274], ["Hf", 0.0935, 0.8255, 0.6415], ["O", 0.664, 0.7536, 0.3994], ["O", 0.9704, 0.1837, 0.3249], ["O", 0.2242, 0.8502, 0.4023], ["O", 0.4274, 0.5233, 0.7621], ["Hf", 0.5257, 0.5078, 0.4655], ["O", 0.7954, 0.8305, 0.4997], ["Hf", 0.1301, 0.1005, 0.8019], ["O", 0.0295, 0.6489, 0.6721], ["O", 0.0788, 0.7311, 0.7726], ["O", 0.7534, 0.8568, 0.6184], ["O", 0.4261, 0.7938, 0.4084], ["O", 0.1995, 0.1476, 0.7277], ["O", 0.1657, 0.786, 0.5781], ["Hf", 0.274, 0.4842, 0.7063], ["O", 0.1953, 0.4158, 0.2989], ["O", 0.5713, 0.4111, 0.7331], ["O", 0.4349, 0.9994, 0.6013], ["O", 0.9492, 0.2606, 0.43], ["Hf", 0.1041, 0.6414, 0.5261], ["O", 0.0303, 0.0895, 0.4552], ["O", 0.154, 0.0979, 0.3699], ["O", 0.6433, 0.8176, 0.8368], ["Hf", 0.9963, 0.457, 0.673], ["O", 0.3509, 0.2753, 0.8064], ["Hf", 0.4736, 0.4781, 0.6065], ["O", 0.2978, 0.5304, 0.4275], ["Hf", 0.8397, 0.3324, 0.5583], ["O", 0.6183, 0.7865, 0.7325], ["O", 0.6461, 0.6343, 0.5746], ["O", 0.5893, 0.0373, 0.4003], ["Hf", 0.1084, 0.9149, 0.3855], ["Hf", 0.6977, 0.393, 0.6816], ["Hf", 0.7298, 0.1356, 0.7144], ["O", 0.3706, 0.7986, 0.7877], ["Hf", 0.0956, 0.657, 0.3658], ["O", 0.2127, 0.5505, 0.5186], ["O", 0.7382, 0.0442, 0.6542], ["O", 0.3582, 0.1611, 0.5426], ["O", 0.4082, 0.0984, 0.7561], ["Hf", 0.4273, 0.0349, 0.6802], ["O", 0.6519, 0.1927, 0.5787], ["O", 0.7109, 0.5882, 0.4561], ["O", 0.1295, 0.3984, 0.6533], ["O", 0.0938, 0.4642, 0.3732], ["O", 0.8503, 0.7488, 0.8809], ["Hf", 0.8797, 0.0557, 0.6125], ["O", 0.9708, 0.8205, 0.4366], ["O", 0.5213, 0.9387, 0.703], ["O", 0.7389, 0.3563, 0.4196], ["O", 0.1005, 0.3028, 0.5054], ["O", 0.1421, 0.2269, 0.8513], ["Hf", 0.589, 0.0178, 0.5496], ["O", 0.7993, 0.0346, 0.4219], ["O", 0.1415, 0.5472, 0.7262], ["Hf", 0.2961, 0.9666, 0.5479], ["O", 0.7236, 0.5786, 0.3401], ["O", 0.9012, 0.5892, 0.3999], ["O", 0.367, 0.3118, 0.318], ["Hf", 0.5438, 0.2753, 0.5571], ["O", 0.3782, 0.1646, 0.6643], ["O", 0.1883, 0.0015, 0.6103], ["O", 0.2922, 0.2752, 0.4552], ["O", 0.4992, 0.4136, 0.4008], ["O", 0.3394, 0.5299, 0.8727], ["O", 0.7688, 0.6808, 0.7737], ["Hf", 0.2057, 0.1615, 0.6468], ["O", 0.3602, 0.6827, 0.6877], ["O", 0.4611, 0.5877, 0.3303], ["Hf", 0.8271, 0.516, 0.4698], ["O", 0.3478, 0.3646, 0.6726], ["Hf", 0.404, 0.9601, 0.4277], ["Hf", 0.5301, 0.4749, 0.3144], ["O", 0.2467, 0.6834, 0.3281], ["O", 0.8121, 0.2823, 0.342], ["Hf", 0.0992, 0.4353, 0.4501], ["Hf", 0.6226, 0.8839, 0.4161], ["O", 0.1854, 0.3743, 0.7634], ["Hf", 0.1889, 0.1667, 0.5115], ["O", 0.5653, 0.8743, 0.4893], ["O", 0.9087, 0.9027, 0.3589], ["Hf", 0.6496, 0.7951, 0.5424], ["Hf", 0.3413, 0.234, 0.3865], ["O", 0.6867, 0.0474, 0.7815], ["Hf", 0.7923, 0.4461, 0.3463], ["O", 0.2066, 0.9984, 0.8224], ["O", 0.6242, 0.3574, 0.3053], ["Hf", 0.7601, 0.2021, 0.4136], ["O", 0.5457, 0.5088, 0.2401], ["Hf", 0.8078, 0.7235, 0.3892], ["O", 0.1367, 0.6242, 0.4448], ["Hf", 0.9683, 0.8655, 0.5122], ["O", 0.7403, 0.5839, 0.6793], ["O", 0.7168, 0.3925, 0.5254], ["O", 0.7628, 0.1857, 0.4948], ["O", 0.7545, 0.0031, 0.5452], ["O", 0.0396, 0.4906, 0.587], ["Hf", 0.9732, 0.0778, 0.3793], ["O", 0.5686, 0.3719, 0.621], ["O", 0.3016, 0.8133, 0.5011], ["Hf", 0.9917, 0.3513, 0.309], ["O", 0.0412, 0.7792, 0.3373], ["O", 0.496, 0.4114, 0.5303], ["O", 0.9503, 0.9707, 0.8016], ["O", 0.9285, 0.2286, 0.575], ["H", 0.5217, 0.5594, 0.2201], ["H", 0.2317, 0.368, 0.2845], ["H", 0.589, 0.2815, 0.2851], ["H", 0.9771, 0.4227, 0.2146], ["H", 0.3948, 0.6133, 0.8852], ["H", 0.8042, 0.6801, 0.9048], ["H", 0.162, 0.9072, 0.822], ["H", 0.3467, 0.0504, 0.7837]]}, "definitions": "The barrier for holes is the channel's valence edge less the insulator's, and that for electrons is the insulator's conduction edge less the channel's. By our own rule, the glass's valence edge passes over one filled level for every 20 anions, which in oxides usually puts it 0.2 to 0.7 eV under the highest, and with nitrogen can put it further. Its conduction edge passes over up to as many empty levels that are spread over fewer than ten atoms.", "run_times": ["r²SCAN and HSE06 on the channel in our DFT code, 2 runs (3 to 12 atoms): 17 to 235 s each on 16 vCPUs (AMD EPYC, Intel Xeon).", "melt, quench and vibrations of the glass with PET-MAD, 6 runs (99 atoms): 858 to 1,550 s each on 4 vCPUs (AMD EPYC, Intel Xeon).", "r²SCAN relaxation of the glass in our DFT code, 6 runs (99 atoms): 121 to 575 s each on 16 vCPUs (AMD EPYC, Intel Xeon).", "levels of the glass in our DFT code, once with HSE06 and twice with dielectric-dependent PBE0, 6 runs (99 atoms): 457 to 883 s each on 16 vCPUs (AMD EPYC, Intel Xeon).", "melt and quench of the film with PET-MAD, 16 runs (147 atoms): 1,958 to 2,576 s each on 4 vCPUs (AMD EPYC).", "relaxation of the sheet on the film with PET-MAD and D3, 16 runs (183 atoms): 486 to 861 s each on 4 vCPUs (AMD EPYC).", "r²SCAN+rVV10 relaxation of the stack in our DFT code, 16 runs (183 atoms): 149 to 481 s each on 16 vCPUs (AMD EPYC, Intel Xeon)."]}